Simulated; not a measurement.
{"formula": "Sc4Co2Ni", "space_group": "R-3m", "property": "magnetic ordering temperature, exchange couplings and magnons", "method": {"name": "r²SCAN linear response, with a classical Monte Carlo", "program": "The DFT code and UppASD 6.0.2"}, "notes": ["The spins are turned slightly, with all the electrons free to relax, and the energy is mapped on E = −Σ J e·e over pairs of unit vectors, so a positive J favours parallel spins.", "The model leaves out anisotropy, which can hold a collinear order against a small gain.", "The Curie–Weiss temperature is much rougher than an ordering temperature, and can have the wrong sign where couplings compete.", "A coupling's neighbours are the number of such pairs that an atom of its first site has, on average.", "The remaining notes are on the crystal's structure and ground state.", "r²SCAN puts the magnetic metals Cr, Fe and Co too low in energy beside many of their compounds, so one that has been made can seem unstable, most of all where that element is among its competing phases."], "caution": "Some of these results are doubtful; see the notes after them.", "values": {"neel_temperature_K": null, "mean_field_temperature_K": null, "curie_weiss_temperature_K": -94, "model_keeps_the_order": false, "magnon_bandwidth_meV": null, "mean_spins_by_hirshfeld_partitioning_μB": {"Co": 0.7}, "chief_couplings": [{"pair": "Co–Co", "distance_Å": 4.24, "neighbours": 2, "spins": "opposed", "J_meV": -1.55}, {"pair": "Co–Co", "distance_Å": 4.24, "neighbours": 1, "spins": "parallel", "J_meV": -1.14}, {"pair": "Co–Co", "distance_Å": 4.39, "neighbours": 4, "spins": "opposed", "J_meV": -3.34}, {"pair": "Co–Co", "distance_Å": 4.39, "neighbours": 2, "spins": "parallel", "J_meV": -2.04}, {"pair": "Co–Co", "distance_Å": 4.53, "neighbours": 2, "spins": "opposed", "J_meV": -5.12}, {"pair": "Co–Co", "distance_Å": 4.53, "neighbours": 1, "spins": "parallel", "J_meV": -3.53}, {"pair": "Co–Co", "distance_Å": 6.1, "neighbours": 3, "spins": "parallel", "J_meV": 7.69}, {"pair": "Co–Co", "distance_Å": 6.31, "neighbours": 1, "spins": "parallel", "J_meV": -2.9}, {"pair": "Co–Co", "distance_Å": 6.31, "neighbours": 2, "spins": "parallel", "J_meV": -1.3}, {"pair": "Co–Co", "distance_Å": 7.52, "neighbours": 6, "spins": "67% opposed", "J_meV": {"from": -0.66, "to": -0.47}}]}, "structure": {"cell": {"a": 4.393, "c": 21.44}, "sites": [["Sc", "6c", 0, 0, 0.1271], ["Sc", "6c", 0, 0, 0.3785], ["Co", "6c", 0, 0, 0.2541], ["Ni", "3a", 0, 0, 0]], "relaxed_in": "r²SCAN", "starting_structure": "a calculated one from the Alexandria database"}, "ground_state": {"method": "r²SCAN", "program": "dft", "energy_above_hull_meV_per_atom": 94, "magnetic_order": "antiferromagnetic"}, "notes_on_the_results": {"notes": ["The state that began with all its spins parallel has lost its moments, and lies 11 meV per spin above this order in r²SCAN, which is far less than parallel spins do in the model. So its spins don't follow the model, and none of these values can be relied on.", "In this calculation it is a metal. The moment on Ni (0.15 μB) counts as induced, and not as a spin. Induced moments are by Hirshfeld's partitioning. The spins of Co are given the atoms' own moments, by Hirshfeld's partitioning, since the DFT code's figure for the moment that turns with each is much smaller, or of the other sign. The magnons depend on that choice, and are rough.", "All of one atom's couplings add up to: Co +41.6 meV. In such a sum each counts as positive where it favours this order. The model fades them out between 12 and 24 Å, and each sum is of the faded ones, though the chief couplings are given whole. Pairs that the crystal's symmetry relates have different couplings in this order, which no Heisenberg model on a rigid lattice would give. The couplings are therefore averaged for all but the magnons, and then add up to: Co +33.9 meV. In the model, parallel spins lie 29 meV per spin above this order, with the structure held.", "Cooled in UppASD, the model ends in a spiral or canted state, 0.35 meV per spin below this order. That gain is 2.0% of the cooled state's energy. In that state the Co–Co pairs at 4.53 Å that are opposed in this order have a mean cosine of −0.35, and the Co–Co pairs at 6.31 Å that are parallel in this order have a mean cosine of +0.29.", "In a classical Monte Carlo (UppASD) the cooled state orders at 70 K, against 134 K in mean field. Since that state isn't the collinear order that was calculated, neither of its temperatures is given as a value. Couplings from small turns may not hold so far from the calculated order, so they suggest only that turning some spins would lower it. Moments this small change their size as they turn, which the model leaves out, so the temperatures may be wrong by a factor of two or more.", "The response is on a k-mesh of 440 points, with a smearing of 0.1 eV.", "A metal's distant couplings converge slowly. In our test on 142 metals of up to 16 atoms, by the force theorem, a k-mesh 1.5 times as fine, with the couplings faded out by 36 Å, changed the mean-field temperature by a median 1%. It changed those stiffnesses and magnon speeds that we would give as values by a median 3%, and one in ten by over 14%, and it reversed the order's stability against small turns in 9 of the metals.", "The remaining notes are on the crystal's structure and ground state.", "Only some starts reach its moments, and DFT often gives such a metal moments that the real one lacks, so this one's may not be real."]}, "run_times": {"this_property": ["r²SCAN single point (14 atoms, 54 k-points, spin-polarised, light settings): 22 s on 4 vCPUs (Intel Xeon).", "r²SCAN single point with exchange couplings (14 atoms, 440 k-points, spin-polarised): 23 min on 16 vCPUs (Intel Xeon).", "UppASD, classical Heisenberg Monte Carlo temperature scan with the model's ground state and spin waves (4 spins and 1,916 couplings per cell, supercells of some thousands of spins): 28 min on 2 vCPUs (AMD EPYC).", "Together these used 7.2 vCPU-hours."]}}